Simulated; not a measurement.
{"formula": "Sr2CrSbO6", "space_group": "C2/m", "property": "dielectric response", "method": {"name": "r²SCAN+U (U = 1 eV on Cr) finite displacements for the vibrations and the Born charges, by forces and Berry phases, and HSE06 perturbation theory for the electronic permittivity, at 0 K, in its magnetic order and averaged over that order's domains", "program": "dft", "known_error": "In our tests of this method on magnetic insulators in which HSE06 gave a value, most of them with a U, the electronic permittivity was typically 5% from the measured one (12 crystals, whose mean errors reached 10%), and the static one typically 7% (15, many measured at room temperature, whose mean errors reached 21%)."}, "notes": ["Perturbation theory here doesn't take r²SCAN with spin, so the electronic permittivity is HSE06's, on the same structure.", "The indices and the reflectance, at normal incidence, hold well below the gap and above the vibrations, and the polarisability is by Clausius and Mossotti's relation. A single permittivity is a mean over directions, and the single index and the reflectance follow from the mean electronic permittivity. The principal indices are listed lowest first, and the birefringence is their spread.", "Tensors have x along a and y in the plane of a and b, and a Born tensor is that of the atom at its site's listed position, with a row for each direction of the field. An element's sites are numbered in the structure's order.", "The listed frequencies are harmonic, at Γ and transverse, with each degenerate set given once. Stability away from Γ wasn't calculated.", "The values leave out spin–orbit coupling.", "The remaining notes are on the crystal's structure and ground state.", "In our tests on oxides, the gap in r²SCAN with a U missed measured ones by 0.5 eV on average, and was about as often too wide as too narrow.", "r²SCAN+U can choose the wrong magnetic order, or give one to a crystal that really has none."], "values": {"static_permittivity": 15.8, "electronic_permittivity": 4.03, "ionic_permittivity": 11.7, "refractive_index": 2.01, "principal_refractive_indices": [2.001, 2.004, 2.014], "birefringence": 0.012, "reflectance_below_the_gap": 0.112, "electronic_polarisability_Å3_per_formula_unit": 14.7, "static_permittivity_tensor": [[15.1, 0, 0.6], [0, 17.5, 0], [0.6, 0, 14.6]], "electronic_permittivity_tensor": [[4.03, 0, -0.02], [0, 4.0, 0], [-0.02, 0, 4.04]], "born_charges_e": [{"site": "Sr", "mean": 2.54, "tensor": [[2.52, 0, -0.04], [0, 2.52, 0], [-0.06, 0, 2.56]]}, {"site": "Cr", "mean": 3.7, "tensor": [[3.69, 0, -0.29], [0, 3.66, 0], [0.24, 0, 3.76]]}, {"site": "Sb", "mean": 5.31, "tensor": [[5.33, 0, 0.29], [0, 5.3, 0], [-0.38, 0, 5.28]]}, {"site": "O1", "mean": -2.34, "tensor": [[-3.01, 0, -0.83], [0, -1.68, 0], [-0.79, 0, -2.33]]}, {"site": "O2", "mean": -2.35, "tensor": [[-2.01, 0.51, 0.43], [0.53, -2.66, -0.78], [0.46, -0.76, -2.38]]}], "infrared_active_frequencies_cm-1": [147, 155, 173, 248, 272, 296, 297, 303, 325, 352, 358, 365, 632, 641, 648], "permittivity_that_each_adds": [2.15, 1.55, 0.94, 0.03, 0.0, 0.83, 1.84, 1.68, 0.83, 0.01, 0.18, 0.38, 0.47, 0.43, 0.41], "other_optical_frequencies_cm-1": [60, 70, 143, 145, 149, 190, 388, 396, 418, 588, 591, 794], "highest_polar_longitudinal_frequency_cm-1": 783}, "structure": {"cell": {"a": 9.649, "b": 5.564, "c": 5.608, "beta": 125.55}, "sites": [["Sr", "4i", 0.2503, 0, 0.7477], ["Cr", "2a", 0, 0, 0], ["Sb", "2d", 0, 0.5, 0.5], ["O", "4i", 0.2514, 0, 0.1993], ["O", "8j", 0.0275, 0.251, 0.2793]], "relaxed_in": "r²SCAN+U (U = 1 eV on Cr)", "starting_structure": "a calculated one from the Materials Project"}, "ground_state": {"method": "r²SCAN+U", "program": "dft", "energy_above_hull_meV_per_atom": 0, "magnetic_order": "antiferromagnetic"}, "notes_on_the_results": {"notes": ["Of the 11.7 that the ions add to the mean permittivity, 2.15 comes from the vibration at 147 cm⁻¹ (kinetic energy 59% Sr, 21% O and 15% Sb), 1.84 from that at 297 cm⁻¹ (68% O, 18% Sb and 14% Cr) and 1.68 from that at 303 cm⁻¹ (60% O, 21% Sb and 19% Cr). The polar vibrations' mean frequency, weighted by what each adds and taken over inverse squares, is 212 cm⁻¹.", "The lowest optical vibration's kinetic energy is 100% O, and the highest one's 100% O.", "The structure's symmetry forbids piezoelectricity.", "For comparison, the crystal was relaxed again and calculated wholly in PBEsol, with a U of 2.8 eV on Cr. Its volume there is 0.7% smaller. That gives a mean electronic permittivity of 4.85 and a static one of 17.0, with the lowest vibration at 71 cm⁻¹. That relaxation, and any run in PBEsol with phonons or Berry phases, count in this record's times, but not in its values."]}, "run_times": {"this_property": ["r²SCAN+U finite-difference Γ-point phonons with their ground state (20 atoms, 64 k-points, spin-polarised): 35 min on 16 vCPUs (AMD EPYC).", "r²SCAN+U single point with Berry-phase polarisation, 31 runs (20 atoms, 144 k-points, spin-polarised): 93 s to 4.5 min each on 16 vCPUs (AMD EPYC), summing to 78 min.", "HSE06 single point (20 atoms, 24 k-points, spin-polarised): 77 s on 16 vCPUs (Intel Xeon).", "HSE06 DFPT permittivity and Born charges with their ground state (20 atoms, 24 k-points, spin-polarised): 10 min on 32 vCPUs (AMD EPYC).", "PBEsol+U single point (20 atoms, 36 k-points, spin-polarised): 16 s on 4 vCPUs (AMD EPYC).", "PBEsol+U single point (20 atoms, 150 k-points, spin-polarised): 13 s on 16 vCPUs (AMD EPYC).", "PBEsol+U relaxation (20 atoms, 36 k-points, spin-polarised, 6 steps): 11 s on 16 vCPUs (AMD EPYC).", "PBEsol+U single point with band energies, 2 runs (20 atoms, 150 k-points, spin-polarised): 18 s (bands at 29 k-points) and 30 s (bands at 143 k-points) on 16 vCPUs (AMD EPYC).", "PBEsol+U DFPT Γ-point phonons, permittivity and Born charges with their ground state (20 atoms, 64 k-points, 64-point k-mesh for the field's response in a reduced basis, spin-polarised): 34 min on 16 vCPUs (AMD EPYC).", "Together these used 45 vCPU-hours."]}}